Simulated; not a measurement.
{"formula": "KInPaCl6", "space_group": "P-31c", "property": "Bader charges", "method": {"name": "r²SCAN+rVV10, with Bader's analysis of the density", "program": "our DFT code", "known_error": "In our tests on over 100 crystals, our DFT code's and VASP's mean charges of an element differed by 0.01 e in the median, and by about 0.3 e at most, in perchlorates, where our DFT code's match a calculation with all the electrons."}, "notes": ["A Bader charge is not an oxidation state: in a salt it's usually smaller, and in an alloy it also counts how the atoms share the space.", "Our own script averages the atoms' charges, and gives any maximum of the density on a bond between two like atoms of a non-metal or metalloid to those atoms.", "The values leave out spin–orbit coupling.", "The remaining notes are on the crystal's structure and ground state.", "Few compounds of Pa have been made, so a missing competing phase is likelier than usual.", "A partly filled 5f shell has several states in r²SCAN, and a calculation can end in one that is up to 0.1 eV per atom above the lowest, with another gap and another ranking of the magnetic orders.", "r²SCAN puts the filled 5f levels of protactinium too high and the empty ones too low, so the real gap may be much wider than r²SCAN's, as it was by 1.5 to 2 eV in our tests of three dioxides.", "With spin–orbit coupling a gap in r²SCAN+rVV10 is usually too narrow, so it needn't be nearer the real one than the gap without.", "r²SCAN+rVV10 can choose the wrong magnetic order, or give one to a crystal that really has none."], "caution": "The crystal's structure or ground state is in some doubt; see the notes after the results.", "values": {"mean_charges_e": {"K": 0.87, "In": 0.85, "Pa": 2.49, "Cl": -0.7}, "mean_basin_volumes_Å3": {"K": 21.8, "In": 32.1, "Pa": 19.7, "Cl": 36.1}}, "structure": {"cell": {"a": 7.672, "c": 11.839}, "sites": [["K", "2c", "1/3", "2/3", 0.25], ["In", "2b", 0, 0, 0], ["Pa", "2d", "2/3", "1/3", 0.25], ["Cl", "12i", 0.0451, 0.3827, 0.6241]], "relaxed_in": "r²SCAN+rVV10", "starting_structure": "a calculated one from the Alexandria database"}, "ground_state": {"method": "r²SCAN+rVV10", "program": "our DFT code", "energy_above_hull_meV_per_atom": 32, "magnetic_order": "ferromagnetic", "kind_of_order_is_decided_in_this_method": false}, "notes_on_the_results": {"notes": ["The basins leave out 4% of the cell, where the density is under 0.001 electrons per bohr³.", "The remaining notes are on the crystal's structure and ground state.", "The ground state's moments on protactinium are the spins alone, without the orbital moments that spin–orbit coupling brings. The real moments on protactinium, and their order, may be quite different, or they may vanish.", "The magnetic order is undecided, since the lowest states are too close to rank with confidence. The spins lie 7.4 Å or more apart and hardly couple, so they would be paramagnetic at all but the lowest temperatures."]}, "run_times": {"this_property": ["Our DFT code, r²SCAN+rVV10 single point with Bader charges (18 atoms, 81 k-points, spin-polarised): 36 s on 16 vCPUs (Intel Xeon)."]}}